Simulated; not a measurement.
{"formula": "Ca3(PO4)2", "space_group": "Amm2", "property": "orbital make-up of the electronic states", "method": {"name": "r²SCAN, with Löwdin's projections of the states", "program": "our DFT code", "known_error": "In our tests on 61 crystals, our DFT code and VASP agreed within 0.05 eV on a centre and 1 point on a share nine times in ten, but another choice of orbitals often changes a share by 10 to 60% of itself, and typically moves a centre by 0.1 eV, or by 0.3 for an early metal's d and 0.7 for a metal's p."}, "notes": ["Our DFT code projects the states on free atoms' orbitals, made orthogonal by Löwdin's method, and our own script averages over energy, so counts and shares are approximate.", "A shell's centre is the mean energy of the middle 80% of its filled states, over all its element's atoms, and its marks are the means around their 10% and 90% points. Its count includes its share of the bonds, so a formally empty shell has one too.", "What a shell has below the lowest energy that is counted, as in the 2s bands of N, O and F, is left out, so its count can be short.", "Energies are from the valence-band top, and states are counted down to −12 eV. A shell may have gaps between its marks, so its centre is a mean and needn't be a level. Weight in a distant band can pull a mark far out, and the centre too.", "The shares of the highest filled and the lowest empty state are means over any states that are degenerate with them. Those within 0.3 eV can differ, since a flatter band nearby can outweigh that state.", "The empty d shell of Ca is projected on for the shares, and not for the counts.", "The d shell of Ca is wide enough to take in part of the neighbours' states, so its weight in the filled states can be too high.", "The remaining notes are on the crystal's structure and ground state.", "The gap in r²SCAN is typically 20 to 30% too narrow, by our tests."], "caution": "Some of these results are doubtful; see the notes after them.", "values": {"filled_shells": {"P 3p": {"electrons_per_atom": 1.1, "centre_eV": -5.02, "lower_mark_eV": -5.8, "upper_mark_eV": -3.1}, "O 2p": {"electrons_per_atom": 5.2, "centre_eV": -2.78, "lower_mark_eV": -5.8, "upper_mark_eV": -0.6}}, "shares_within_0.3_eV_of_the_valence_band_top_percent": {"O 2p": 97, "Ca 3d": 2, "the rest": 1}, "shares_within_0.3_eV_of_the_conduction_band_bottom_percent": {"Ca 3d": 41, "O 2p": 4, "the rest": 54}, "shares_of_the_highest_filled_state_percent": {"O 2p": 99, "Ca 3d": 1, "the rest": 1}, "shares_of_the_lowest_empty_state_percent": {"Ca 3d": 25, "O 2p": 2, "the rest": 73}}, "structure": {"cell": {"a": 7.159, "b": 5.564, "c": 8.806}, "sites": [["Ca", "2a", 0, 0, 0], ["Ca", "4c", 0.2716, 0, 0.3161], ["P", "2a", 0, 0, 0.6576], ["P", "2b", 0.5, 0, 0.9564], ["O", "4c", 0.1726, 0, 0.5592], ["O", "4c", 0.3193, 0, 0.0534], ["O", "4d", 0, 0.2262, 0.7657], ["O", "4e", 0.5, 0.2263, 0.8559]], "relaxed_in": "r²SCAN", "starting_structure": "a calculated one from the Materials Project"}, "ground_state": {"method": "r²SCAN", "program": "our DFT code", "energy_above_hull_meV_per_atom": 89, "magnetic_order": "none"}, "notes_on_the_results": {"notes": ["The rest of the states lies in shells that aren't named, such as most elements' outer s, or in no orbital, as between the atoms. At the conduction-band bottom it is so large that the named shells are a poor description. Most metals' empty p shells aren't projected on, so their neighbours' counts and shares take in part of that weight.", "The remaining notes are on the crystal's structure and ground state.", "The crystal's relaxation began in space group C2 with 13 atoms in the primitive cell, and ended within 0.03 Å of the higher symmetry of space group Amm2.", "The crystal lies 89 meV per atom above another structure of this formula, one from the Materials Project in space group R3.", "Another structure of this formula, a measured one (COD 9005865) in space group R-3m, lies 75 meV per atom below the crystal."]}, "run_times": {"this_property": ["Our DFT code, r²SCAN single point with density of states, 2 runs (13 atoms, 144 k-points, 1,152-point k-mesh for the density of states): 39 to 65 s each on 16 vCPUs (Intel Xeon).", "Of these, the runs added for the analysis of the shells (methods run: r²SCAN) used 10 vCPU-minutes.", "Of these, the runs added for the analysis of the band edges (methods run: r²SCAN) used 17 vCPU-minutes.", "A calculation may also rest on runs that weren't added for it."]}}